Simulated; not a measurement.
{"formula": "CsMgPO4·6H2O", "space_group": "F-43m", "property": "piezoelectric response", "method": {"name": "r²SCAN, from the Berry phases and stresses of strained cells, the Born charges and the vibrations at Γ, at 0 K", "program": "dft", "known_error": "In our tests of r²SCAN on three crystals like wurtzite, d₃₃ was 2 to 20% from the measured one, and a soft crystal's coefficients, or those whose electrons' and atoms' parts largely cancel, can be much further off."}, "notes": ["The remaining notes are on the crystal's structure and ground state.", "The gap in r²SCAN is typically 20 to 30% too narrow, by our tests."], "caution": "Some of these results are doubtful; see the notes after them.", "values": {"largest_longitudinal_e_C_per_m2": null, "largest_longitudinal_d_pC_per_N": null, "largest_shear_d_pC_per_N": null, "size_of_hydrostatic_d_pC_per_N": null, "largest_longitudinal_g_mV_m_per_N": null, "largest_thickness_coupling_k2_percent": null, "largest_shear_thickness_coupling_k2_percent": null, "largest_clamped_film_e31f_C_per_m2": null, "largest_harvesting_figure_GPa": null, "e_C_per_m2": null, "d_pC_per_N": null}, "structure": {"cell": {"a": 10.019}, "sites": [["Cs", "4a", 0, 0, 0], ["Mg", "4c", 0.25, 0.25, 0.25], ["H", "48h", 0.1922, 0.1922, 0.5117], ["P", "4b", 0.5, 0.5, 0.5], ["O", "16e", 0.5891, 0.5891, 0.5891], ["O", "24g", 0.0439, 0.25, 0.25]], "relaxed_in": "r²SCAN", "starting_structure": "a measured one from the Crystallography Open Database"}, "ground_state": {"method": "r²SCAN", "program": "dft", "energy_above_hull_meV_per_atom": 0, "magnetic_order": "none"}, "notes_on_the_results": {"notes": ["No reliable coefficients were found. A vibration at Γ is imaginary, at 45i cm⁻¹, so in r²SCAN the crystal would distort, unless zero-point motion or heat holds it. The response to a strain is given only at a minimum. That vibration's kinetic energy is 97% O. Moving the atoms along the vibration at 45i cm⁻¹ would lower the space group to I-4, R3 or Cm, or further, depending on how its components are combined."]}, "run_times": {"this_property": ["r²SCAN DFPT Γ-point phonons, permittivity and Born charges with their ground state (25 atoms, 4×4×4 k-mesh, further k-points of its own for the field's response): 42 s on 16 vCPUs (AMD EPYC)."]}}